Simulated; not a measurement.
{"formula": "Bi2Pd(SeO3)4", "space_group": "P2_1/c", "property": "spin–orbit splittings at the band edges", "method": {"name": "r²SCAN with spin–orbit coupling", "program": "dft", "known_error": "In our tests on 11 semiconductors with no atom heavier than tellurium, r²SCAN's split-off energies were typically 5% under the measured ones (in Carrier and Wei, arXiv:cond-mat/0403409), while its gaps are usually too narrow, and its spin splittings have had only one test against measurement (Sakano et al., arXiv:1205.3005)."}, "notes": ["The bands, and so the gap, were made self-consistent with spin–orbit coupling, with no atom moved.", "The crystal has an inversion, which with time reversal keeps every level twofold, so no band's spins are split.", "Coordinates of k are in the reciprocal axes of the conventional cell."], "values": {"r²SCAN_gap_without_the_coupling_eV": 2.31, "r²SCAN_gap_with_the_coupling_eV": 2.2, "valence_top_at": "zone-boundary point k = (0, 0.5, 0.5)", "conduction_bottom_at": "near k = (0.46, 0, −0.21)", "valence_spin_splitting_meV": 0, "valence_spin_splitting_coefficient_α_eV_Å": 0, "conduction_spin_splitting_meV": 0, "conduction_spin_splitting_coefficient_α_eV_Å": 0}, "measured": ["Measured: band gap 2.06 eV (powder, diffuse reflectance absorption edge)."], "structure": {"cell": {"a": 10.84, "b": 7.235, "c": 8.133, "beta": 109.7}, "sites": [["Bi", "4e", 0.4063, 0.122, 0.2563], ["Pd", "2a", 0, 0, 0], ["Se", "4e", 0.135, 0.1703, 0.3876], ["Se", "4e", 0.3151, 0.6738, 0.3633], ["O", "4e", 0.0647, 0.119, 0.8201], ["O", "4e", 0.1557, 0.0984, 0.194], ["O", "4e", 0.2963, 0.2178, 0.4802], ["O", "4e", 0.3257, 0.6166, 0.5698], ["O", "4e", 0.4078, 0.5151, 0.3044], ["O", "4e", 0.427, 0.6445, 0.9194]], "relaxed_in": "r²SCAN", "starting_structure": "a calculated one from the Materials Project"}, "ground_state": {"method": "r²SCAN", "program": "dft", "energy_above_hull_meV_per_atom": 0, "magnetic_order": "none"}, "notes_on_the_results": {"notes": ["Without the coupling, neither edge is a threefold level that lies clear of the other bands, so no split-off energy is given.", "The remaining notes are on the crystal's structure and ground state.", "Without spin–orbit coupling, a wide gap in r²SCAN of an oxide of Bi is typically within about 10% of the measured edge of absorption."]}, "run_times": {"this_property": ["r²SCAN+SOC single point with band energies (38 atoms, 18 k-points, with a search for the band edges over many further k-points): 44 s on 16 vCPUs (AMD EPYC)."]}}